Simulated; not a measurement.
{"formula": "Hg2GeSe4", "space_group": "I-4", "property": "effective masses", "method": {"name": "r²SCAN+rVV10 without spin–orbit coupling or phonons, as the bare bands' conductivity masses, averaged over each edge's carriers at 300 K", "program": "The DFT code and BoltzTraP2 26.3.1", "known_error": "In our tests against HSE06 with spin–orbit coupling, r²SCAN's mean masses were 8% off for the electrons of 12 semiconductors and 13% off for the holes of nine, which were mostly too light."}, "notes": ["A carrier's mass is the harmonic mean over directions.", "The distance to the next band is the least at one k-point, among the states within 0.1 eV of the edge.", "Spin–orbit coupling on its heavy atoms can change the masses markedly.", "Spin–orbit coupling splits a degenerate valence top, and can make the holes' density-of-states mass lighter.", "The remaining notes are on the crystal's structure and ground state.", "Without spin–orbit coupling, a narrow gap in r²SCAN+rVV10 of a compound of Sb, Te, Hg or Tl can be too wide as well as too narrow.", "With spin–orbit coupling a gap in r²SCAN+rVV10 is usually too narrow, so it needn't be nearer the real one than the gap without."], "values": {"electron_mass_mₑ": 0.1, "electron_masses_by_direction_mₑ": {"in the ab plane": 0.099, "along c": 0.11}, "electron_density_of_states_mass_mₑ": 0.096, "effective_density_of_conduction_states_at_300_K_per_cm3": 7.5e+17, "conduction_bottom_at": "Γ", "distance_to_the_next_conduction_band_eV": 1.51, "hole_mass_mₑ": 0.68, "hole_masses_by_direction_mₑ": {"in the ab plane": 0.67, "along c": 0.69}, "hole_density_of_states_mass_mₑ": 1.6, "effective_density_of_valence_states_at_300_K_per_cm3": 5.1e+19, "valence_top_at": "Γ", "distance_to_the_next_valence_band_eV": 0.0}, "structure": {"cell": {"a": 5.723, "c": 11.285}, "sites": [["Hg", "2a", 0, 0, 0], ["Hg", "2c", 0, 0.5, 0.25], ["Ge", "2b", 0, 0, 0.5], ["Se", "8g", 0.1909, 0.2611, 0.632]], "relaxed_in": "r²SCAN+rVV10", "starting_structure": "a measured one from the Crystallography Open Database"}, "ground_state": {"method": "r²SCAN+rVV10", "program": "dft", "energy_above_hull_meV_per_atom": 0, "magnetic_order": "none"}, "notes_on_the_results": {"notes": ["Two bands meet at the valence top.", "The remaining notes are on the crystal's structure and ground state.", "An estimate puts this formula's other structure higher. It rests on a stored DFT result in the DFT code's r²SCAN, shifted by a fit to the scale of the DFT code's r²SCAN+rVV10. Only the shift depends on a structure that a learned potential relaxed."]}, "run_times": {"this_property": ["r²SCAN+rVV10 single point with band energies (7 atoms, 128 k-points, bands at 48 k-points): 18 s on 4 vCPUs (AMD EPYC).", "r²SCAN+rVV10 single point with band energies, 5 runs (7 atoms, 128 k-points): from 14 s to 19 s (both of those: bands at 320 k-points) on 16 vCPUs (AMD EPYC), summing to 87 s.", "BoltzTraP2, band interpolation and Boltzmann transport (7 atoms, 4 bands, 805 irreducible k-points): 29 s on 4 vCPUs (AMD EPYC).", "Together these used 26 vCPU-minutes."]}}